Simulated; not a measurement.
{"film": "organosilicate glass (SiCOH) with two methyl groups to three Si", "guest": "Pt", "method": "Plane-wave PAW DFT in our DFT code, at Γ, in fixed periodic cells with one added atom of the guest. Many starts were proposed by a learned potential, and r²SCAN found every structure here, with a cutoff of 330 eV, coarse grids and a held total spin. Energies are single points at those structures, with a free spin and the program's search for lower electronic states, in r²SCAN, r²SCAN+rVV10 and PBEsol at 570 eV, and in HSE06 and DD-PBE0 at 510 eV. (The cutoffs are smooth, and the program's warnings quote their upper ends, 10% higher.) Another method may prefer another site, spin or path than r²SCAN's. DD-PBE0 is PBE0 with 1/ε∞ of exact exchange, here 0.48. A full shell with a wide gap was tested for a magnetic state only in r²SCAN. There is no spin–orbit coupling, and no thermal or zero-point term. A cell's highest filled and lowest empty Kohn–Sham levels are given where they lie at the guest, shifted for its images, which can put them outside the gap.", "cells": "The film is modelled by 5 periodic cells, with no surface, which were chosen from 12 for a low energy and a wide gap. Each was built from chosen groups, with no dangling bond, by Wooten, Winer and Weaire's bond switching on our own rough springs, at a chosen 1.45 g/cm³, so its chemistry is assumed, and a deposited film has more defects. The learned potential PET-MAD-S 1.6 then relaxed each, with or without a brief anneal, and kept whichever of 50 or more local disturbances lowered it, and r²SCAN+rVV10 relaxed it to zero stress. This record uses 4 of them.", "check_against_measurements": "We found no measured energy of solution or charge level to check these against. Ten ions' bonds in silica, two silicate glasses and As₂Se₃ were a mean of 3.7% from those in X-ray absorption, and mostly too long, which missed our mark of 3%. The measured ions have compensating charges nearby, which these lack, and six are in a glass of another composition.", "known_errors": "Cells scatter by a median 0.14 eV, and in 10 trials another seed's first search moved the stablest energy by a mean of 0.15 eV (each about 6% of a typical one), and at worst by 0.65 eV. In cells four times as large, 9 energies at charge +1 moved by a mean of 0.02 eV (about 1%), 16 at +2 by 0.10 eV (2%), and 10 at higher charges by 0.25 eV (5%), and at worst by 0.53 eV. About a tenth of charged sites have a potential that is centred away from the guest, and can be further off. VASP's r²SCAN, at the same structures, differed from 21 energies of solution by a mean of 0.04 eV (1.5%). A search twice as hard found a site over 0.1 eV lower for 16 of 81 charges, and ended that much higher for 3. Real films have rarer and deeper sites, and other defects, than a few small cells do, and their density may differ.", "film_alone": {"atoms_in_a_cell": {"Si": 27, "C": 18, "O": 45, "H": 54}, "density_g_per_cm3": 1.6, "r²SCAN_permittivity_at_Γ_as_a_median_of_three_cells": {"static": 3.08, "optical": 2.09}, "gap_at_Γ_eV": {"r²SCAN": 6.3, "r²SCAN+rVV10": 6.16, "PBEsol": 5.66, "HSE06": 7.13, "DD-PBE0": 9.95}}, "definitions": "An energy of solution is that of moving one atom from its own crystal (fcc Pt, relaxed in each semilocal method on a dense mesh), or from the vacuum, to the lowest site found in a cell. Any electrons go to or from the middle of that method's gap. A real contact sets another Fermi level, and each eV higher adds the charge × 1 eV, so a negative energy needn't mean that the metal dissolves. A charge is the whole cell's, and needn't be the guest's oxidation state. Its images are corrected by Kumagai and Oba's scheme. Charges from −1 to +2 were tried. A learned potential relaxed over 100 starts in a cell, in its voids and its bonds, and at each charge r²SCAN relaxed the lowest few and some others. In cell 2 r²SCAN also started from low sites found there for Pd. In cell 3 r²SCAN also started from low sites found there for Pd. The guest replaces no atom, so a slow reaction with the film could end lower. A charge has values only if r²SCAN leaves no loose electron, hole or spin in the film in at least half of the cells, though the film's own bonds may take up or give a pair of electrons. A level under 0 or over the gap lies in a band. Two of the film's atoms count as bonded up to 0.33 Å over their covalent radii's sum, unless both are Si, Ge, B or P and they share two or more N, O or C neighbours. A bond is listed as broken or made only if their distance also changes by over 0.5 Å, and a metal's contacts with metals, Si or Ge aren't listed.", "stablest_charge_at_mid-gap": {"r²SCAN": "0", "r²SCAN+rVV10": "0", "PBEsol": "0", "HSE06": "0", "DD-PBE0": "0"}, "its_mean_energy_of_solution_eV": {"from_its_crystal": {"r²SCAN": 2.08, "r²SCAN+rVV10": 2.2, "PBEsol": 2.28}, "from_the_free_atom": {"r²SCAN": -3.58, "r²SCAN+rVV10": -3.91, "PBEsol": -4.13, "HSE06": -2.88, "DD-PBE0": -2.41}}, "references'_moments_μB": {"the_free_atom": 2.0}, "mean_charge_levels_over_the_valence_edge_eV": {"r²SCAN": {"+2/+1": 0.88, "+1/0": 1.11, "0/−1": 5.36}, "r²SCAN+rVV10": {"+2/+1": 0.94, "+1/0": 1.12, "0/−1": 5.38}, "PBEsol": {"+2/0": 0.85, "0/−1": 5.04}, "HSE06": {"+2/+1": 1.64, "+1/0": 1.76, "0/−1": 6.06}, "DD-PBE0": {"+2/+1": 3.35, "+1/0": 3.56, "0/−1": 7.89}}, "methods_agree_on": {"the_stablest_charge": true, "the_sign_from_its_crystal": true, "the_sign_from_the_free_atom": true}, "by_charge": {"−1": {"mean_from_its_crystal_eV": {"r²SCAN": 4.29, "r²SCAN+rVV10": 4.5, "PBEsol": 4.49}, "mean_from_the_free_atom_eV": {"r²SCAN": -1.38, "r²SCAN+rVV10": -1.61, "PBEsol": -1.92, "HSE06": -0.39, "DD-PBE0": 0.5}, "r²SCAN_lowest_sites": {"cell 1": {"from_its_crystal_eV": 4.23, "charge_correction_in_that_eV": 0.54, "film's_bonds_changed": {"broken": {"Si–C": 1}}, "neighbours_Å": "C 2.06, Si 2.22", "guest's_Bader_charge_e": -0.89, "cell's_moment_μB": 1.0, "guest's_Hirshfeld_moment_μB": 0.52, "highest_filled_level": {"over_the_film's_valence_edge_eV": 4.95, "share_on_the_guest": 0.41}, "lowest_empty_level": {"over_the_film's_valence_edge_eV": 6.25, "share_on_the_guest": 0.44}, "atoms_within_3.6_Å_of_the_guest_xyz": "C 1.33 -0.93 -1.27; Si -1.22 -0.83 1.66; H 0.29 2.34 1.11; H 1.41 -0.33 -2.19; H 2.32 -1.00 -0.81; H -2.05 -0.20 -1.68; H 0.99 -1.92 -1.56; H -0.88 2.16 -1.56; H 0.64 1.90 -2.41; H 2.56 -0.67 1.72; O -1.88 -2.33 1.30; O -0.38 -1.16 3.06; H -1.39 2.83 1.20; C -0.44 2.86 1.74; C -0.08 2.67 -2.12; O -2.55 0.00 2.28; H 1.62 -3.05 0.40; H -0.56 2.26 2.64"}, "cell 2": {"from_its_crystal_eV": 4.36, "charge_correction_in_that_eV": 0.55, "film's_bonds_changed": {"broken": {"Si–C": 1}}, "neighbours_Å": "C 2.06, Si 2.22", "guest's_Bader_charge_e": -0.92, "cell's_moment_μB": 1.0, "guest's_Hirshfeld_moment_μB": 0.5, "highest_filled_level": {"over_the_film's_valence_edge_eV": 5.01, "share_on_the_guest": 0.39}, "lowest_empty_level": {"over_the_film's_valence_edge_eV": 6.33, "share_on_the_guest": 0.42}, "atoms_within_3.6_Å_of_the_guest_xyz": "C 1.05 -0.39 -1.73; Si 0.66 -0.19 2.11; H -1.90 1.64 0.35; H -1.97 -1.62 0.41; H 0.31 -0.47 -2.54; H 0.79 2.54 -0.26; H 1.74 0.41 -1.98; H 1.59 -1.34 -1.68; O 2.33 -0.33 2.23; H -2.58 -1.56 -1.22; O 0.15 -1.53 2.97; O 0.33 1.05 3.19; C -2.81 -1.93 -0.22; H -2.47 -0.46 2.40; H -1.90 0.05 -2.95; C 1.40 3.19 -0.89"}, "cell 3": {"from_its_crystal_eV": 4.26, "charge_correction_in_that_eV": 0.54, "film's_bonds_changed": {"broken": {"Si–C": 1}}, "neighbours_Å": "C 2.07, Si 2.22", "guest's_Bader_charge_e": -0.92, "cell's_moment_μB": 1.0, "guest's_Hirshfeld_moment_μB": 0.51, "highest_filled_level": {"over_the_film's_valence_edge_eV": 4.92, "share_on_the_guest": 0.4}, "lowest_empty_level": {"over_the_film's_valence_edge_eV": 6.23, "share_on_the_guest": 0.42}, "atoms_within_3.6_Å_of_the_guest_xyz": "C -0.66 0.87 -1.76; Si -1.14 -0.28 1.89; H 0.22 1.30 -2.26; H -1.13 0.14 -2.42; H -1.37 1.68 -1.58; H 1.19 -1.31 -2.11; H 1.54 -1.22 2.17; H 0.07 -2.98 -0.29; H 2.10 2.17 -0.79; O -2.54 0.63 1.87; H -1.17 3.03 0.44; O -1.70 -1.83 2.22; H 3.25 0.91 -0.38; O -0.50 0.19 3.39"}, "cell 4": {"from_its_crystal_eV": 4.31, "charge_correction_in_that_eV": 0.56, "film's_bonds_changed": {"broken": {"Si–C": 1}}, "neighbours_Å": "C 2.07, Si 2.22", "guest's_Bader_charge_e": -0.94, "cell's_moment_μB": 1.0, "guest's_Hirshfeld_moment_μB": 0.52, "highest_filled_level": {"over_the_film's_valence_edge_eV": 4.92, "share_on_the_guest": 0.42}, "lowest_empty_level": {"over_the_film's_valence_edge_eV": 6.27, "share_on_the_guest": 0.44}, "atoms_within_3.6_Å_of_the_guest_xyz": "C -0.22 0.45 -2.01; Si 0.96 -1.79 0.89; H -1.28 0.68 -2.21; H 0.40 1.31 -2.27; H 0.08 -0.40 -2.64; H 1.92 1.63 0.93; H -2.85 1.46 -0.37; O 1.44 -2.89 -0.28; H 2.67 0.01 -1.86; H -1.17 3.09 -0.49; O 0.04 -2.79 1.87; O 2.38 -1.63 1.77; H -0.17 3.28 0.94; H -2.07 0.44 2.86"}}}, "0": {"mean_from_its_crystal_eV": {"r²SCAN": 2.08, "r²SCAN+rVV10": 2.2, "PBEsol": 2.28}, "mean_from_the_free_atom_eV": {"r²SCAN": -3.58, "r²SCAN+rVV10": -3.91, "PBEsol": -4.13, "HSE06": -2.88, "DD-PBE0": -2.41}, "r²SCAN_lowest_sites": {"cell 1": {"from_its_crystal_eV": 2.18, "film's_bonds_changed": {"broken": {"Si–C": 1}}, "neighbours_Å": "C 2.00, H 2.06, Si 2.23", "guest's_Bader_charge_e": -0.59, "cell's_moment_μB": 0, "highest_filled_level": {"over_the_film's_valence_edge_eV": 1.61, "share_on_the_guest": 0.76}, "lowest_empty_level": {"over_the_film's_valence_edge_eV": 5.26, "share_on_the_guest": 0.36}, "atoms_within_3.6_Å_of_the_guest_xyz": "C 0.63 -1.51 -1.14; H 0.60 1.71 0.98; Si -1.08 -1.32 1.43; H 0.61 -1.14 -2.17; H 1.67 -1.71 -0.85; H -0.72 1.54 -1.93; H -1.16 2.17 0.81; C -0.28 2.21 1.46; H 0.05 -2.43 -1.10; H -1.98 -0.86 -1.93; H -0.49 1.70 2.40; O -2.41 -0.51 1.98; H 0.84 1.31 -2.76; C 0.11 2.05 -2.44; O -0.18 -1.67 2.74; H 0.59 2.73 -1.73; O -1.61 -2.76 0.85; H 2.80 -1.11 1.46; H 1.81 0.28 2.97"}, "cell 2": {"from_its_crystal_eV": 2.04, "film's_bonds_changed": {"broken": {"Si–C": 1}}, "neighbours_Å": "H 1.92, C 2.01, Si 2.24, O 2.53", "guest's_Bader_charge_e": -0.57, "cell's_moment_μB": 0, "highest_filled_level": {"over_the_film's_valence_edge_eV": 1.8, "share_on_the_guest": 0.82}, "lowest_empty_level": {"over_the_film's_valence_edge_eV": 5.98, "share_on_the_guest": 0.27}, "atoms_within_3.6_Å_of_the_guest_xyz": "H -0.55 -0.70 1.70; C 0.41 1.08 -1.64; Si 0.72 1.69 1.27; H -0.02 0.51 -2.47; O -0.75 -2.18 -1.03; C -0.45 -1.83 1.77; H 1.49 1.17 -1.78; H -0.01 2.08 -1.63; Si -0.09 -2.90 0.31; O 1.52 1.07 2.57; O -0.54 2.59 1.84; H 0.29 -1.97 2.56; O 1.72 2.78 0.57; H -1.43 -2.12 2.16; H 2.52 -1.13 -2.01; H -2.44 1.55 -1.89; O 1.50 -3.14 0.07"}, "cell 3": {"from_its_crystal_eV": 2.07, "film's_bonds_changed": {"broken": {"Si–C": 1}}, "neighbours_Å": "C 2.00, Si 2.21, O 2.45, O 2.49", "guest's_Bader_charge_e": -0.58, "cell's_moment_μB": 0, "highest_filled_level": {"over_the_film's_valence_edge_eV": 1.89, "share_on_the_guest": 0.85}, "lowest_empty_level": {"over_the_film's_valence_edge_eV": 5.96, "share_on_the_guest": 0.33}, "atoms_within_3.6_Å_of_the_guest_xyz": "C -0.51 -1.76 -0.80; Si 1.94 -0.45 -0.97; O -0.09 2.03 1.36; O -2.18 0.54 1.07; H -1.58 -1.68 -1.02; H -0.35 -2.53 -0.05; H 0.01 -2.05 -1.72; Si -1.72 2.11 1.25; O 2.59 -1.79 -0.31; H 2.45 0.21 2.05; O 3.09 0.73 -0.80; O 1.86 -0.71 -2.61; Si 0.83 1.88 2.75; Si -2.83 -0.63 2.02; H -3.31 0.49 -1.22"}, "cell 4": {"from_its_crystal_eV": 2.04, "film's_bonds_changed": {"broken": {"Si–C": 1}}, "neighbours_Å": "C 1.99, Si 2.21, O 2.31", "guest's_Bader_charge_e": -0.55, "cell's_moment_μB": 0, "highest_filled_level": {"over_the_film's_valence_edge_eV": 2.0, "share_on_the_guest": 0.84}, "lowest_empty_level": {"over_the_film's_valence_edge_eV": 5.92, "share_on_the_guest": 0.36}, "atoms_within_3.6_Å_of_the_guest_xyz": "C -1.69 0.35 0.99; Si 1.13 -0.28 1.88; O 1.75 -0.39 -1.46; H -2.41 0.71 0.24; H -2.08 -0.56 1.44; H -1.61 1.12 1.76; H -1.34 -0.91 -2.13; Si 1.05 -1.43 -2.55; O 2.31 -1.38 1.59; C -0.64 -0.83 -2.97; O 1.92 1.10 2.31; O 0.28 -0.77 3.19; H -0.58 0.22 -3.27; Si 2.94 0.76 -1.49; O 3.15 1.38 -0.01; O 1.05 -2.89 -1.86"}}}, "+1": {"mean_from_its_crystal_eV": {"r²SCAN": 4.13, "r²SCAN+rVV10": 4.16, "PBEsol": 4.38}, "mean_from_the_free_atom_eV": {"r²SCAN": -1.54, "r²SCAN+rVV10": -1.95, "PBEsol": -2.04, "HSE06": -1.07, "DD-PBE0": -1.0}, "r²SCAN_lowest_sites": {"cell 1": {"from_its_crystal_eV": 4.08, "charge_correction_in_that_eV": 0.45, "film's_bonds_changed": {"broken": {"Si–C": 1}}, "neighbours_Å": "H 1.87, C 2.02, Si 2.31, O 2.31", "guest's_Bader_charge_e": -0.06, "cell's_moment_μB": 1.0, "guest's_Hirshfeld_moment_μB": 0.64, "highest_filled_level": {"over_the_film's_valence_edge_eV": -0.76, "share_on_the_guest": 0.38}, "lowest_empty_level": {"over_the_film's_valence_edge_eV": 0.75, "share_on_the_guest": 0.56}, "atoms_within_3.6_Å_of_the_guest_xyz": "H -1.79 0.02 0.53; C 0.19 -2.00 0.25; Si 0.62 0.06 2.22; O -0.20 2.11 -0.92; H -0.12 -2.41 -0.71; H 1.23 -2.25 0.45; H -0.45 -2.40 1.04; C -2.74 0.49 0.99; O 2.29 2.10 -0.16; O 0.54 1.61 2.62; O -2.08 0.91 -2.20; O 2.10 -0.55 2.40; H -2.44 1.18 1.78; O -0.41 -0.76 3.14; Si 1.02 3.10 -0.36; H -3.23 1.02 0.18; Si -1.47 2.37 -1.97; H -1.28 -2.02 -2.51; O 3.42 -0.23 -0.77"}, "cell 2": {"from_its_crystal_eV": 4.14, "charge_correction_in_that_eV": 0.46, "film's_bonds_changed": {"broken": {"Si–C": 1}}, "neighbours_Å": "C 2.02, Si 2.32, O 2.34, O 2.52", "guest's_Bader_charge_e": 0.02, "cell's_moment_μB": 1.0, "guest's_Hirshfeld_moment_μB": 0.78, "highest_filled_level": {"over_the_film's_valence_edge_eV": -0.86, "share_on_the_guest": 0.69}, "lowest_empty_level": {"over_the_film's_valence_edge_eV": 0.7, "share_on_the_guest": 0.74}, "atoms_within_3.6_Å_of_the_guest_xyz": "C 1.93 0.25 -0.51; Si 0.00 2.30 -0.28; O -2.22 -0.67 0.31; H 2.20 -0.68 -1.03; O 0.73 -0.95 2.22; H 2.53 0.38 0.39; H 2.11 1.08 -1.19; O -1.45 2.82 0.23; O 0.18 2.60 -1.87; H -1.05 1.70 2.51; O -1.16 -2.93 0.86; Si -2.26 -1.90 1.43; O 1.16 3.01 0.58; Si -0.44 -0.53 3.35; Si -3.48 -0.15 -0.63; O -3.11 1.33 -1.15; H 2.42 -2.64 0.02; O -1.81 -1.26 2.84"}, "cell 3": {"from_its_crystal_eV": 4.18, "charge_correction_in_that_eV": 0.48, "film's_bonds_changed": {"broken": {"Si–C": 1}}, "neighbours_Å": "C 2.00, O 2.27, Si 2.31, O 2.44", "guest's_Bader_charge_e": -0.02, "cell's_moment_μB": 1.0, "guest's_Hirshfeld_moment_μB": 0.75, "highest_filled_level": {"over_the_film's_valence_edge_eV": -1.01, "share_on_the_guest": 0.39}, "lowest_empty_level": {"over_the_film's_valence_edge_eV": 0.78, "share_on_the_guest": 0.7}, "atoms_within_3.6_Å_of_the_guest_xyz": "C 1.30 -0.51 -1.43; O -1.28 0.83 1.67; Si -1.39 -1.78 -0.50; O -1.91 1.37 -0.68; H 2.01 -1.19 -0.93; H 1.81 0.41 -1.73; H 0.89 -1.00 -2.31; O -2.42 -1.05 -1.53; Si -2.55 1.54 0.85; O -2.14 -2.15 0.88; Si -2.39 0.51 -2.04; H 2.64 1.22 1.52; O -0.69 -3.06 -1.16; Si -1.02 0.20 3.18; O -1.20 0.67 -3.11; O -0.94 -1.39 3.08"}, "cell 4": {"from_its_crystal_eV": 4.11, "charge_correction_in_that_eV": 0.46, "film's_bonds_changed": {"broken": {"Si–C": 1}}, "neighbours_Å": "C 2.00, O 2.28, Si 2.30, O 2.38", "guest's_Bader_charge_e": -0.04, "cell's_moment_μB": 1.0, "guest's_Hirshfeld_moment_μB": 0.72, "lowest_empty_level": {"over_the_film's_valence_edge_eV": 0.84, "share_on_the_guest": 0.67}, "atoms_within_3.6_Å_of_the_guest_xyz": "C 0.78 -1.61 -0.90; O 0.36 -0.04 2.25; Si 1.18 1.50 -1.27; H -2.26 -0.57 0.34; O -0.83 1.87 1.22; H 0.21 -2.47 -0.54; H 0.65 -1.51 -1.98; H 1.84 -1.73 -0.67; H -1.78 -1.46 1.82; O 0.45 2.89 -0.83; Si -0.21 1.45 2.68; C -2.59 -1.27 1.12; O 0.92 1.20 -2.82; Si -0.91 3.08 0.05; O 2.74 1.51 -0.90; H -2.36 1.80 -1.47; Si 1.23 -1.20 3.12"}}}, "+2": {"mean_from_its_crystal_eV": {"r²SCAN": 6.39, "r²SCAN+rVV10": 6.29, "PBEsol": 6.24}, "mean_from_the_free_atom_eV": {"r²SCAN": 0.73, "r²SCAN+rVV10": 0.18, "PBEsol": -0.17, "HSE06": 0.86, "DD-PBE0": 0.62}, "r²SCAN_lowest_sites": {"cell 1": {"from_its_crystal_eV": 6.42, "charge_correction_in_that_eV": 1.71, "film's_bonds_changed": {"broken": {"Si–C": 1}, "made": {"Si–O": 1}}, "neighbours_Å": "H 1.62, C 2.01, O 2.14, O 2.35", "guest's_Bader_charge_e": 0.51, "cell's_moment_μB": 0, "highest_filled_level": {"over_the_film's_valence_edge_eV": -1.0, "share_on_the_guest": 0.74}, "lowest_empty_level": {"over_the_film's_valence_edge_eV": 2.94, "share_on_the_guest": 0.43}, "atoms_within_3.6_Å_of_the_guest_xyz": "H 1.17 0.33 -1.07; C -1.27 0.63 -1.42; O -1.28 0.37 1.67; C 1.17 -0.84 -1.63; O 0.98 -0.55 2.06; H -1.77 1.52 -1.02; H -2.00 -0.17 -1.59; H -0.76 0.87 -2.35; H 0.86 -0.52 -2.62; H 2.26 -0.86 -1.57; O -0.91 -2.70 -0.81; Si 0.63 -2.60 -1.29; Si -0.24 0.08 2.97; Si -2.89 0.85 1.68"}, "cell 2": {"from_its_crystal_eV": 6.21, "charge_correction_in_that_eV": 1.43, "film's_bonds_changed": {"broken": {"Si–C": 1}, "made": {"Si–O": 1}}, "neighbours_Å": "H 1.66, C 2.02, O 2.09, O 2.43", "guest's_Bader_charge_e": 0.49, "cell's_moment_μB": 0, "highest_filled_level": {"over_the_film's_valence_edge_eV": -0.89, "share_on_the_guest": 0.79}, "lowest_empty_level": {"over_the_film's_valence_edge_eV": 2.98, "share_on_the_guest": 0.44}, "atoms_within_3.6_Å_of_the_guest_xyz": "H -1.46 -0.20 -0.77; C -0.28 1.80 -0.86; O 2.06 0.39 -0.05; C -2.04 -0.82 0.12; O 0.20 -1.97 1.40; H 0.08 2.53 -0.13; H 0.33 1.86 -1.77; H -1.32 1.99 -1.10; H -2.72 -0.12 0.60; Si -1.44 -2.15 1.29; Si 2.64 -0.84 -1.09; H -2.59 -1.33 -0.68; O 2.08 -2.21 -0.42; H 1.00 -0.38 -2.89; O 1.75 1.83 2.11; H -0.79 -2.13 -2.43; Si 1.73 -2.63 1.12; Si 2.87 1.36 1.07; C 2.05 -0.65 -2.82"}, "cell 3": {"from_its_crystal_eV": 6.74, "charge_correction_in_that_eV": 1.85, "film's_bonds_changed": {"broken": {"Si–C": 1}, "made": {"Si–O": 1}}, "neighbours_Å": "C 2.00, O 2.08, O 2.09", "guest's_Bader_charge_e": 0.54, "cell's_moment_μB": 0, "highest_filled_level": {"over_the_film's_valence_edge_eV": -0.85, "share_on_the_guest": 0.83}, "lowest_empty_level": {"over_the_film's_valence_edge_eV": 2.5, "share_on_the_guest": 0.51}, "atoms_within_3.6_Å_of_the_guest_xyz": "C 0.88 0.75 1.63; O -1.55 -0.77 1.15; O 1.49 0.71 -1.27; H 1.89 0.34 1.65; H 0.88 1.83 1.54; H 0.33 0.45 2.52; O 0.01 -1.04 -2.50; Si 1.51 -0.45 -2.49; H -2.34 1.87 -0.49; Si -2.73 0.43 1.48; O 2.31 -2.17 0.50; Si -1.32 -2.29 1.84; O 0.27 -2.40 2.22; C -3.16 1.27 -0.10; Si 2.67 1.96 -1.15; O -2.01 1.33 2.59; H -3.43 0.53 -0.86"}, "cell 4": {"from_its_crystal_eV": 6.21, "charge_correction_in_that_eV": 1.65, "film's_bonds_changed": {"broken": {"Si–C": 1, "C–H": 1}, "made": {"Si–O": 1}}, "neighbours_Å": "H 1.51, C 2.01, C 2.05, H 2.25, O 2.30, O 2.35", "guest's_Bader_charge_e": 0.57, "cell's_moment_μB": 0, "lowest_empty_level": {"over_the_film's_valence_edge_eV": 2.4, "share_on_the_guest": 0.33}, "atoms_within_3.6_Å_of_the_guest_xyz": "H 0.47 -0.30 -1.40; C 1.82 0.77 0.34; C -0.49 1.83 -0.79; H -0.13 0.28 2.23; O -1.93 -1.21 -0.32; O -0.05 -2.12 1.01; H 2.42 -0.04 0.76; H 1.72 1.57 1.08; H -0.71 1.69 -1.85; H 2.28 1.17 -0.56; H 0.35 2.52 -0.71; Si -1.62 -2.50 0.68; C -0.95 0.61 2.89; H -1.90 0.28 2.47; Si -1.99 2.41 0.15; O -2.97 1.10 0.37; Si -3.17 -0.15 -0.65; Si 1.07 -2.72 2.10"}}}}, "run_times": ["the guest's starting places, by geometry alone, 4 runs: 12 to 14 s each on 4 vCPUs (AMD EPYC 9755).", "relaxations with a learned potential, and not DFT, 32 runs (145 atoms): 4 to 32 s each on one shared H100.", "relaxations at each charge, in r²SCAN at the searches' cutoff, in our DFT code, 4 runs (145 atoms): 145 to 206 s each on one H100.", "single points in r²SCAN, then r²SCAN+rVV10, then PBEsol, with the search for lower states, in our DFT code, 20 runs (144 to 145 atoms): 49 to 304 s each on 8 vCPUs (AMD EPYC, AMD EPYC 9755).", "single points in HSE06, then DD-PBE0, with the search for lower states, in our DFT code, 4 runs (144 atoms): 18 to 22 s each on one H200.", "relaxations of the film with the guest taken out, in r²SCAN at the searches' cutoff, in our DFT code, 6 runs (144 atoms): 281 to 777 s each on 4 vCPUs (AMD EPYC 9755).", "single points in r²SCAN, with the search for lower states, in our DFT code, 5 runs (144 atoms): 58 to 117 s each on 8 vCPUs (AMD EPYC 9755).", "single points in HSE06, then DD-PBE0, with the search for lower states, in our DFT code, 14 runs (145 atoms): 28 to 46 s each on one H100.", "relaxations at each charge, in r²SCAN at the searches' cutoff, in our DFT code, 9 runs (145 atoms): 70 to 1,061 s each on 4 vCPUs (AMD EPYC 9755).", "single points in HSE06, then DD-PBE0, with the search for lower states, in our DFT code, 2 runs (145 atoms): 832 to 999 s each on 16 vCPUs (AMD EPYC 9755).", "the free atom in r²SCAN, in our DFT code (1 atoms): 597 s on 8 vCPUs (Intel Xeon).", "the free atom in r²SCAN+rVV10, in our DFT code (1 atoms): 1,055 s on 8 vCPUs (Intel Xeon).", "the free atom in PBEsol, in our DFT code (1 atoms): 42 s on 8 vCPUs (AMD EPYC).", "the free atom in HSE06, in our DFT code (1 atoms): 280 s on 8 vCPUs (Intel Xeon).", "the free atom in DD-PBE0, in our DFT code (1 atoms): 180 s on 8 vCPUs (AMD EPYC 9755).", "the guest's own crystal, relaxed in r²SCAN, in our DFT code (1 atoms): 18 s on 8 vCPUs (Intel Xeon).", "the guest's own crystal, relaxed in r²SCAN+rVV10, in our DFT code (1 atoms): 19 s on 8 vCPUs (Intel Xeon).", "the guest's own crystal, relaxed in PBEsol, in our DFT code (1 atoms): 13 s on 8 vCPUs (Intel Xeon)."]}